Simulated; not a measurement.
{"formula": "In5Ga2Sn4", "space_group": "P2/m", "property": "Mössbauer parameters", "of": {"nucleus": "119Sn"}, "method": {"name": "r²SCAN", "program": "dft", "known_error": "In our tests its isomer shifts missed 27 measured ones by 0.12 mm/s on average, and its splittings were typically a quarter off, and too large for tin(II)."}, "notes": ["The parameters are for atoms at rest. Velocities are for the γ ray of 23.87 keV. A site's number counts its element's sites in the structure's order.", "The isomer shift is against CaSnO₃ or SnO₂, from the density at the nucleus by a straight line that is fitted to the measured shifts of 27 sites. How well it ranks similar crystals hasn't been tested.", "Spin–orbit coupling is left out, which can move the gradients at and beside In and Sn. In our tests it moved some heavy elements' by next to nothing, and Bi's in Bi₂Se₃ by over half.", "The remaining notes are on the crystal's structure and ground state.", "r²SCAN puts grey tin, the reference for Sn, about 0.1 eV per atom too far below white tin, the metal (against the real difference in Mehl et al., arXiv:2010.07168). So a metal's formation energy can be about 0.1 eV too high for each Sn atom, as our fit to measured intermetallics also finds, with a wide scatter. That changes its energy above the hull only where elemental Sn is a competing phase."], "caution": "Some of these results are doubtful; see the notes after them.", "structure": {"cell": {"a": 8.32, "b": 3.161, "c": 10.728, "beta": 95.86}, "sites": [["In", "1a", 0, 0, 0], ["In", "2m", 0.0565, 0, 0.3061], ["In", "2m", 0.3104, 0, 0.8483], ["Ga", "2m", 0.44, 0, 0.3719], ["Sn", "2n", 0.241, 0.5, 0.5595], ["Sn", "2n", 0.3397, 0.5, 0.1333]], "relaxed_in": "r²SCAN", "starting_structure": "a calculated one from the Alexandria database"}, "values": {"sites": {"Sn1": {"isomer_shift_mm_per_s": 2.84, "quadrupole_splitting_mm_per_s": null}, "Sn2": {"isomer_shift_mm_per_s": 2.85, "quadrupole_splitting_mm_per_s": null}}, "mean_isomer_shift_mm_per_s": 2.84}, "ground_state": {"method": "r²SCAN", "program": "dft", "energy_above_hull_meV_per_atom": 133, "magnetic_order": "none"}, "notes_on_the_results": {"notes": ["At Sn1 the quadrupole splitting comes out as 0.12 mm/s in size. That isn't given as a value, since a coarser mesh of k-points changes it by 0.07 mm/s.", "At Sn2 the quadrupole splitting comes out as 0.13 mm/s in size. That isn't given as a value, since a coarser mesh of k-points changes it by 0.05 mm/s.", "The remaining notes are on the crystal's structure and ground state.", "Started from a learned potential's guess instead, DFT relaxes the crystal into another form, with space group P2/m and 26.13 Å³ per atom, which is 10 meV per atom lower, and which the energy above the hull doesn't count."]}, "run_times": {"this_property": ["r²SCAN single point with electric field gradients, 2 runs (11 atoms): 10 s (320 k-points) and 18 s (660 k-points) on 16 vCPUs (AMD EPYC)."]}}